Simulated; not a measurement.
{"material": "β-Al₀.₂₅In₀.₂₅Ga₁.₅O₃/β-In₀.₂₅Ga₁.₇₅O₃ on β-Ga₂O₃(−201)", "family": "junctions of β-Ga₂O₃'s alloys", "design": {"substrate": "beta-Ga2O3", "face": "-201", "first": "beta-Al0.25In0.25Ga1.5O3", "second": "beta-In0.25Ga1.75O3"}, "junction": "β-Al₀.₂₅In₀.₂₅Ga₁.₅O₃/β-In₀.₂₅Ga₁.₇₅O₃ on β-Ga₂O₃(−201)", "structure": "β-gallia", "substrate": "β-Ga₂O₃", "face": "(−201)", "method": {"program": "dft", "version": "0.2.0 for most permittivities and relaxations of superlattices", "settings": "PAW at 520 eV. Each layer is relaxed in r²SCAN as a strained bulk crystal. Its band edges are those of a dielectric-dependent hybrid, which is PBE0 with its share of exact exchange set once to the inverse of the layer's electronic permittivity in r²SCAN. r²SCAN adds the shifts from a finer k-mesh and from spin–orbit coupling. The potentials at the atoms of an r²SCAN superlattice line up the two layers, whose middles are held while the interfaces relax, and the barriers are the mean of its two interfaces'."}, "check_against_measurements": {"summary": "The barrier for electrons was compared with 10 measured junctions of β-(Al,Ga)₂O₃ on β-Ga₂O₃ (Bhuiyan et al., 2020, 2021 and 2023; Wakabayashi et al., 2018), each a valence offset from photoemission plus measured gaps, with up to 52% Al, which was rounded to eighths. Its mean error was 0.07 eV in a value and 0.12 eV in a change between two junctions, but nine of the ten come from one laboratory and are uncertain by 0.15 to 0.2 eV, and four are on (100), which isn't offered here since its calculated value depends by up to 0.2 eV on where the alloy's cell is cut. The barrier for holes, on which the type of alignment rests, failed its check, and the face's effect, alloys with In or more Al, other substrates and the gaps are unchecked.", "properties": {"barrier for electrons": {"bar": "met", "least_change_taken_as_resolved": "0.2 eV"}}, "failed": {"barrier for holes": "an error in a change of 0.133 eV, against a bar of 0.06 and 0.125 for predicting no change"}}, "warnings": "An alloy is one small ordered cell, the interfaces are undoped, and the atoms don't vibrate. Whether a layer could be grown, or would relax its strain, separate or take another structure, is untested.", "definitions": "The barrier for electrons is the second layer's conduction edge less the first's, and that for holes is the first's valence edge less the second's. Of the four methods, the last is the result, and the only one that the check against measurements speaks of. The substrate only sets the lattice in the plane. Strain is positive under tension, against a lattice that in an alloy is interpolated linearly between calculated ones.", "barriers_from_the_first_layer_into_the_second_eV": {"r²SCAN": {"electrons": -0.139, "holes": 0.017}, "HSE06": {"electrons": -0.125, "holes": 0.024}, "dielectric-dependent hybrid": {"electrons": -0.155, "holes": -0.025}, "that hybrid with spin–orbit coupling": {"electrons": -0.155, "holes": -0.025}}, "calculated_alignment": "between straddling and staggered, as one barrier is under 0.1 eV", "layers": [{"material": "β-Al₀.₂₅In₀.₂₅Ga₁.₅O₃", "is_an_ordered_model_of_an_alloy": true, "strains_along_the_cell_vectors_in_the_plane_percent": [-1.28, -1.01], "principal_strains_in_the_plane_percent": [-1.28, -1.01], "strain_along_the_growth_percent": 1.0, "mean_bonds_A": {"In–O": 2.131, "Al–O": 1.944, "Ga–O": 2.0, "Ga–O in tetrahedra": 1.842}, "electronic_permittivity_r2scan": 3.69, "share_of_exact_exchange": 0.271, "orbitals_of_the_edges_r2scan": {"valence": {"O 2p": 0.982, "Ga 4p": 0.007, "Ga 3d": 0.006}, "conduction": {"O 2s": 0.305, "O 2p": 0.037, "In 5s": 0.121, "Al 3s": 0.037, "Ga 4s": 0.483, "Ga 4p": 0.015}}, "gap_eV": {"r²SCAN": 2.991, "HSE06": 4.112, "dielectric-dependent hybrid": 5.05, "that hybrid with spin–orbit coupling": 5.051}, "structure_before_relaxing_A": {"symbols": ["O", "O", "O", "O", "O", "O", "O", "O", "O", "O", "O", "O", "In", "Al", "Ga", "Ga", "Ga", "Ga", "Ga", "Ga"], "cell": [[14.736743, 0.0, 0.0], [0.0, 3.039, 0.0], [3.472032, 0.0, 4.743483]], "positions": [[3.302887, 0.0, 1.029336], [10.671259, 1.5195, 1.029336], [13.069028, 0.0, 1.043566], [5.700656, 1.5195, 1.043566], [8.229513, 0.0, 1.257023], [15.597885, 1.5195, 1.257023], [9.979262, 0.0, 3.48646], [2.61089, 1.5195, 3.48646], [5.139747, 0.0, 3.699917], [12.508119, 1.5195, 3.699917], [14.905888, 0.0, 3.714148], [7.537516, 1.5195, 3.714148], [5.031325, 0.0, 0.028461], [12.399697, 1.5195, 0.028461], [13.17745, 0.0, 4.715023], [5.809078, 1.5195, 4.715023], [14.747169, 0.0, 1.826241], [7.378797, 1.5195, 1.826241], [3.461606, 0.0, 2.917242], [10.829978, 1.5195, 2.917242]]}, "structure_after_relaxing_A": {"symbols": ["O", "O", "O", "O", "O", "O", "O", "O", "O", "O", "O", "O", "In", "Al", "Ga", "Ga", "Ga", "Ga", "Ga", "Ga"], "cell": [[14.736743, 0.0, 0.0], [0.0, 3.039, 0.0], [3.438951, 0.0, 4.758218]], "positions": [[3.142966, 0.0, 1.082797], [10.761556, 1.5195, 0.967357], [13.022119, 0.0, 0.982938], [5.770887, 1.5195, 1.218774], [8.31709, 0.0, 1.245027], [15.487959, 1.5195, 1.294077], [10.131412, 0.0, 3.400973], [2.50077, 1.5195, 3.550565], [4.975106, 0.0, 3.77176], [12.589579, 1.5195, 3.683745], [14.933724, 0.0, 3.734277], [7.403017, 1.5195, 3.688176], [5.056869, 0.0, 0.00844], [12.40517, 1.5195, -0.012486], [13.216237, 0.0, 4.727963], [5.628501, 1.5195, 4.768727], [14.64054, 0.0, 1.871549], [7.462175, 1.5195, 1.839308], [3.332753, 0.0, 2.942652], [10.978513, 1.5195, 2.815558]]}}, {"material": "β-In₀.₂₅Ga₁.₇₅O₃", "is_an_ordered_model_of_an_alloy": true, "strains_along_the_cell_vectors_in_the_plane_percent": [-1.73, -1.52], "principal_strains_in_the_plane_percent": [-1.73, -1.52], "strain_along_the_growth_percent": 1.47, "mean_bonds_A": {"In–O": 2.131, "Ga–O": 1.998, "Ga–O in tetrahedra": 1.841}, "electronic_permittivity_r2scan": 3.8, "share_of_exact_exchange": 0.263, "orbitals_of_the_edges_r2scan": {"valence": {"O 2p": 0.982, "Ga 4p": 0.005, "Ga 3d": 0.007}, "conduction": {"O 2s": 0.312, "O 2p": 0.015, "In 5s": 0.106, "Ga 4s": 0.551, "Ga 4p": 0.015}}, "gap_eV": {"r²SCAN": 2.869, "HSE06": 4.012, "dielectric-dependent hybrid": 4.871, "that hybrid with spin–orbit coupling": 4.871}, "structure_before_relaxing_A": {"symbols": ["O", "O", "O", "O", "O", "O", "O", "O", "O", "O", "O", "O", "In", "Ga", "Ga", "Ga", "Ga", "Ga", "Ga", "Ga"], "cell": [[14.736743, 0.0, 0.0], [0.0, 3.039, 0.0], [3.49554, 0.0, 4.776452]], "positions": [[3.307989, 0.0, 1.03649], [10.67636, 1.5195, 1.03649], [13.0742, 0.0, 1.050819], [5.705828, 1.5195, 1.050819], [8.235743, 0.0, 1.26576], [15.604115, 1.5195, 1.26576], [9.99654, 0.0, 3.510692], [2.628169, 1.5195, 3.510692], [5.158084, 0.0, 3.725632], [12.526455, 1.5195, 3.725632], [14.924294, 0.0, 3.739962], [7.555923, 1.5195, 3.739962], [5.031466, 0.0, 0.028659], [12.399838, 1.5195, 0.028659], [13.200817, 0.0, 4.747793], [5.832445, 1.5195, 4.747793], [14.756219, 0.0, 1.838934], [7.387848, 1.5195, 1.838934], [3.476064, 0.0, 2.937518], [10.844436, 1.5195, 2.937518]]}, "structure_after_relaxing_A": {"symbols": ["O", "O", "O", "O", "O", "O", "O", "O", "O", "O", "O", "O", "In", "Ga", "Ga", "Ga", "Ga", "Ga", "Ga", "Ga"], "cell": [[14.736743, 0.0, 0.0], [0.0, 3.039, 0.0], [3.434852, 0.0, 4.799467]], "positions": [[3.158872, 0.0, 1.077768], [10.693523, 1.5195, 0.992275], [13.031119, 0.0, 1.060572], [5.746108, 1.5195, 1.242337], [8.277822, -0.0, 1.256624], [15.507452, 1.5195, 1.295759], [10.113248, -0.0, 3.423525], [2.555837, 1.5195, 3.535228], [5.003913, 0.0, 3.806864], [12.551411, 1.5195, 3.733213], [14.893311, -0.0, 3.752613], [7.410018, 1.5195, 3.72015], [5.070134, -0.0, 0.001222], [12.417858, 1.5195, -0.011127], [13.17319, 0.0, 4.773015], [5.647355, 1.5195, 4.807818], [14.676385, 0.0, 1.891449], [7.440433, 1.5195, 1.869412], [3.389092, -0.0, 2.931362], [10.958874, 1.5195, 2.834595]]}}], "superlattice": {"thicknesses_A": {"β-Al₀.₂₅In₀.₂₅Ga₁.₅O₃": 14.3, "β-In₀.₂₅Ga₁.₇₅O₃": 14.4}, "atoms_held": [1, 4, 7, 10, 13, 16, 19, 22, 25, 28, 31, 34, 37, 40, 43, 46, 49, 52, 55, 58, 61, 64, 67, 70, 73, 76, 79, 82, 85, 88, 91, 94, 97, 100, 103, 106, 109, 112, 115, 118], "structure_before_relaxing_A": {"symbols": ["O", "O", "O", "O", "O", "O", "O", "O", "O", "O", "O", "O", "O", "O", "O", "O", "O", "O", "O", "O", "O", "O", "O", "O", "O", "O", "O", "O", "O", "O", "O", "O", "O", "O", "O", "O", "In", "In", "In", "Al", "Al", "Al", "Ga", "Ga", "Ga", "Ga", "Ga", "Ga", "Ga", "Ga", "Ga", "Ga", "Ga", "Ga", "Ga", "Ga", "Ga", "Ga", "Ga", "Ga", "O", "O", "O", "O", "O", "O", "O", "O", "O", "O", "O", "O", "O", "O", "O", "O", "O", "O", "O", "O", "O", "O", "O", "O", "O", "O", "O", "O", "O", "O", "O", "O", "O", "O", "O", "O", "In", "In", "In", "Ga", "Ga", "Ga", "Ga", "Ga", "Ga", "Ga", "Ga", "Ga", "Ga", "Ga", "Ga", "Ga", "Ga", "Ga", "Ga", "Ga", "Ga", "Ga", "Ga", "Ga"], "cell": [[14.736743, 0.0, 0.0], [0.0, 3.039, 0.0], [5.884666, 0.0, 28.673055]], "positions": [[3.142966, 0.0, 1.082797], [6.581917, 0.0, 5.841015], [10.020868, 0.0, 10.599233], [10.761556, 1.5195, 0.967357], [14.200507, 1.5195, 5.725575], [2.902715, 1.5195, 10.483793], [13.022119, 0.0, 0.982938], [1.724327, 0.0, 5.741156], [5.163278, 0.0, 10.499374], [5.770887, 1.5195, 1.218774], [9.209838, 1.5195, 5.976992], [12.648789, 1.5195, 10.73521], [8.31709, 0.0, 1.245027], [11.756041, 0.0, 6.003245], [15.194992, 0.0, 10.761463], [0.751216, 1.5195, 1.294077], [4.190167, 1.5195, 6.052295], [7.629118, 1.5195, 10.810513], [10.131412, 0.0, 3.400973], [13.570363, 0.0, 8.159191], [17.009314, 0.0, 12.917409], [2.50077, 1.5195, 3.550565], [5.939721, 1.5195, 8.308783], [9.378672, 1.5195, 13.067001], [4.975106, 0.0, 3.77176], [8.414057, 0.0, 8.529978], [11.853008, 0.0, 13.288196], [12.589579, 1.5195, 3.683745], [16.02853, 1.5195, 8.441963], [4.730738, 1.5195, 13.200181], [14.933724, 0.0, 3.734277], [3.635932, 0.0, 8.492495], [7.074883, 0.0, 13.250713], [7.403017, 1.5195, 3.688176], [10.841968, 1.5195, 8.446394], [14.280919, 1.5195, 13.204612], [5.056869, 0.0, 0.00844], [8.49582, 0.0, 4.766658], [11.934771, 0.0, 9.524876], [18.289836, 1.5195, 28.660569], [1.107378, 1.5195, 4.745732], [4.546329, 1.5195, 9.50395], [13.216237, 0.0, 4.727963], [16.655188, 0.0, 9.486181], [5.357396, 0.0, 14.244399], [5.628501, 1.5195, 4.768727], [9.067452, 1.5195, 9.526945], [12.506403, 1.5195, 14.285163], [14.64054, 0.0, 1.871549], [3.342748, 0.0, 6.629767], [6.781699, 0.0, 11.387985], [7.462175, 1.5195, 1.839308], [10.901126, 1.5195, 6.597526], [14.340077, 1.5195, 11.355744], [3.332753, 0.0, 2.942652], [6.771704, 0.0, 7.70087], [10.210655, 0.0, 12.459088], [10.978513, 1.5195, 2.815558], [14.417464, 1.5195, 7.573776], [3.119672, 1.5195, 12.331994], [13.475725, 0.0, 15.352422], [16.910577, 0.0, 20.151889], [5.608686, 0.0, 24.951356], [6.273633, 1.5195, 15.266929], [9.708485, 1.5195, 20.066396], [13.143337, 1.5195, 24.865863], [8.611229, 0.0, 15.335226], [12.046081, 0.0, 20.134693], [15.480933, 0.0, 24.93416], [16.062961, 1.5195, 15.516991], [4.76107, 1.5195, 20.316458], [8.195922, 1.5195, 25.115925], [3.857932, 0.0, 15.531278], [7.292784, 0.0, 20.330745], [10.727636, 0.0, 25.130212], [11.087562, 1.5195, 15.570413], [14.522414, 1.5195, 20.36988], [17.957266, 1.5195, 25.169347], [5.693358, 0.0, 17.698179], [9.12821, 0.0, 22.497646], [12.563062, 0.0, 27.297113], [12.87269, 1.5195, 17.809882], [16.307542, 1.5195, 22.609349], [19.742394, 1.5195, 27.408816], [15.320766, 0.0, 18.081518], [18.755618, 0.0, 22.880985], [7.453727, 0.0, 27.680452], [8.131521, 1.5195, 18.007867], [11.566373, 1.5195, 22.807334], [15.001225, 1.5195, 27.606801], [10.473421, 0.0, 18.027267], [13.908273, 0.0, 22.826734], [17.343125, 0.0, 27.626201], [17.726871, 1.5195, 17.994804], [6.42498, 1.5195, 22.794271], [9.859832, 1.5195, 27.593738], [15.386987, 0.0, 14.275876], [4.085096, 0.0, 19.075343], [7.519948, 0.0, 23.87481], [7.997968, 1.5195, 14.263527], [11.43282, 1.5195, 19.062994], [14.867672, 1.5195, 23.862461], [8.7533, 0.0, 19.047669], [12.188152, 0.0, 23.847136], [15.623004, 0.0, 28.646603], [15.964208, 1.5195, 19.082472], [19.39906, 1.5195, 23.881939], [2.212503, 1.5195, 0.008351], [10.256495, 0.0, 16.166103], [13.691347, 0.0, 20.96557], [17.126199, 0.0, 25.765037], [17.757286, 1.5195, 16.144066], [6.455395, 1.5195, 20.943533], [9.890247, 1.5195, 25.743], [13.705945, 0.0, 17.206016], [17.140797, 0.0, 22.005483], [5.838906, 0.0, 26.80495], [6.538984, 1.5195, 17.109249], [9.973836, 1.5195, 21.908716], [13.408688, 1.5195, 26.708183]]}, "structure_after_relaxing_A": {"symbols": ["O", "O", "O", "O", "O", "O", "O", "O", "O", "O", "O", "O", "O", "O", "O", "O", "O", "O", "O", "O", "O", "O", "O", "O", "O", "O", "O", "O", "O", "O", "O", "O", "O", "O", "O", "O", "In", "In", "In", "Al", "Al", "Al", "Ga", "Ga", "Ga", "Ga", "Ga", "Ga", "Ga", "Ga", "Ga", "Ga", "Ga", "Ga", "Ga", "Ga", "Ga", "Ga", "Ga", "Ga", "O", "O", "O", "O", "O", "O", "O", "O", "O", "O", "O", "O", "O", "O", "O", "O", "O", "O", "O", "O", "O", "O", "O", "O", "O", "O", "O", "O", "O", "O", "O", "O", "O", "O", "O", "O", "In", "In", "In", "Ga", "Ga", "Ga", "Ga", "Ga", "Ga", "Ga", "Ga", "Ga", "Ga", "Ga", "Ga", "Ga", "Ga", "Ga", "Ga", "Ga", "Ga", "Ga", "Ga", "Ga"], "cell": [[14.736743, 0.0, 0.0], [0.0, 3.039, 0.0], [5.884666, 0.0, 28.673055]], "positions": [[3.145289, 0.0, 1.075876], [6.581917, 0.0, 5.841015], [10.027114, 0.0, 10.587769], [10.769787, 1.5195, 0.953474], [14.200507, 1.5195, 5.725575], [2.89977, 1.5195, 10.482063], [13.035045, 0.0, 0.966455], [1.724327, 0.0, 5.741156], [5.158797, -0.0, 10.495855], [5.772896, 1.5195, 1.20988], [9.209838, 1.5195, 5.976992], [12.642441, 1.5195, 10.741207], [8.321745, 0.0, 1.240575], [11.756041, 0.0, 6.003245], [15.188053, -0.0, 10.755248], [0.756724, 1.5195, 1.286931], [4.190167, 1.5195, 6.052295], [7.631529, 1.5195, 10.81304], [10.131615, 0.0, 3.396055], [13.570363, 0.0, 8.159191], [16.997118, -0.0, 12.910133], [2.500322, 1.5195, 3.547873], [5.939721, 1.5195, 8.308783], [9.432699, 1.5195, 13.041253], [4.973283, -0.0, 3.770484], [8.414057, 0.0, 8.529978], [11.884013, 0.0, 13.293659], [12.586537, 1.5195, 3.679065], [16.02853, 1.5195, 8.441963], [4.703292, 1.5195, 13.216491], [14.932759, -0.0, 3.731171], [3.635932, 0.0, 8.492495], [7.027103, -0.0, 13.242122], [7.40391, 1.5195, 3.684496], [10.841968, 1.5195, 8.446394], [14.295293, 1.5195, 13.206202], [5.058821, 0.0, -0.003033], [8.49582, 0.0, 4.766658], [11.938558, 0.0, 9.518562], [18.303325, 1.5195, 28.647688], [1.107378, 1.5195, 4.745732], [4.54339, 1.5195, 9.499807], [13.213856, -0.0, 4.722534], [16.655188, 0.0, 9.486181], [5.318535, -0.0, 14.265097], [5.628126, 1.5195, 4.765102], [9.067452, 1.5195, 9.526945], [12.526688, 1.5195, 14.294028], [14.647756, 0.0, 1.865791], [3.342748, 0.0, 6.629767], [6.776571, -0.0, 11.379017], [7.464503, 1.5195, 1.832304], [10.901126, 1.5195, 6.597526], [14.337772, 1.5195, 11.357916], [3.3321, -0.0, 2.936244], [6.771704, 0.0, 7.70087], [10.258867, 0.0, 12.438148], [10.975783, 1.5195, 2.804406], [14.417464, 1.5195, 7.573776], [3.109639, 1.5195, 12.329327], [13.47362, -0.0, 15.359478], [16.910577, 0.0, 20.151889], [5.602446, -0.0, 24.963434], [6.264905, 1.5195, 15.281464], [9.708485, 1.5195, 20.066396], [13.146445, 1.5195, 24.867716], [8.599276, -0.0, 15.350563], [12.046081, 0.0, 20.134693], [15.486045, 0.0, 24.937156], [16.060721, 1.5195, 15.525857], [4.76107, 1.5195, 20.316458], [8.202785, 1.5195, 25.109205], [3.852298, -0.0, 15.535688], [7.292784, 0.0, 20.330745], [10.73468, 0.0, 25.136137], [11.082952, 1.5195, 15.577977], [14.522414, 1.5195, 20.36988], [17.95556, 1.5195, 25.167252], [5.693323, -0.0, 17.70368], [9.12821, 0.0, 22.497646], [12.575167, 0.0, 27.304426], [12.873376, 1.5195, 17.812989], [16.307542, 1.5195, 22.609349], [19.689175, 1.5195, 27.436503], [15.322845, 0.0, 18.083064], [18.755618, 0.0, 22.880985], [7.42317, -0.0, 27.675279], [8.134358, 1.5195, 18.012708], [11.566373, 1.5195, 22.807334], [15.027691, 1.5195, 27.591826], [10.47413, 0.0, 18.03053], [13.908273, 0.0, 22.826734], [17.389804, 0.0, 27.634714], [17.726475, 1.5195, 17.99843], [6.42498, 1.5195, 22.794271], [9.84595, 1.5195, 27.591768], [15.38503, -0.0, 14.287085], [4.085096, 0.0, 19.075343], [7.516314, -0.0, 23.880512], [7.984378, 1.5195, 14.276458], [11.43282, 1.5195, 19.062994], [14.870467, 1.5195, 23.866223], [8.755781, 0.0, 19.052742], [12.188152, 0.0, 23.847136], [15.661429, 0.0, 28.626148], [15.964455, 1.5195, 19.086542], [19.39906, 1.5195, 23.881939], [2.19262, 1.5195, 9.5e-05], [10.249421, -0.0, 16.171382], [13.691347, 0.0, 20.96557], [17.131629, 0.0, 25.773541], [17.754637, 1.5195, 16.151056], [6.455395, 1.5195, 20.943533], [9.892692, 1.5195, 25.740439], [13.706477, 0.0, 17.212922], [17.140797, 0.0, 22.005483], [5.790779, -0.0, 26.826659], [6.541452, 1.5195, 17.120634], [9.973836, 1.5195, 21.908716], [13.41839, 1.5195, 26.711014]]}}, "run_times": ["r²SCAN relaxation of a strained layer in the DFT code (20 atoms): 108 s on 16 vCPUs (Intel Xeon).", "r²SCAN bands and permittivity of a strained layer in the DFT code (20 atoms): 97 s on 16 vCPUs (Intel Xeon).", "r²SCAN, HSE06, dielectric-dependent hybrid and spin–orbit levels of a strained layer in the DFT code (20 atoms): 80 s on 16 vCPUs (Intel Xeon).", "r²SCAN relaxation of a strained layer in the DFT code (20 atoms): 43 s on 16 vCPUs (AMD EPYC).", "r²SCAN bands and permittivity of a strained layer in the DFT code (20 atoms): 186 s on 16 vCPUs (AMD EPYC).", "r²SCAN, HSE06, dielectric-dependent hybrid and spin–orbit levels of a strained layer in the DFT code (20 atoms): 80 s on 16 vCPUs (AMD EPYC).", "r²SCAN relaxation of the superlattice (120 atoms): 93 s on 16 vCPUs (AMD EPYC)."]}